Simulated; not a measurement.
{"formula": "Cs2LiGaP2", "space_group": "Ibam", "property": "electric field gradients and quadrupole couplings", "method": {"name": "r²SCAN+rVV10", "program": "dft", "known_error": "In our tests on 74 crystals, 83 quadrupole couplings of various elements lay typically 10% from the measured ones, and within 25% four times in five, though small ones can be far off."}, "notes": ["The gradients are for atoms at rest. Vzz is the tensor's principal value of largest size. A coupling is the size of eQVzz/h, for the isotope's tabulated quadrupole moment Q (Stone, IAEA, INDC(NDS)-0833, 2021).", "The remaining notes are on the crystal's structure and ground state.", "The gap in r²SCAN+rVV10 is typically 20 to 30% too narrow, by our tests."], "structure": {"cell": {"a": 6.286, "b": 16.334, "c": 6.238}, "sites": [["Cs", "8j", 0.2289, 0.1733, 0], ["Li", "4a", 0, 0, 0.25], ["Ga", "4b", 0.5, 0, 0.25], ["P", "8j", 0.2194, 0.4222, 0]], "relaxed_in": "r²SCAN+rVV10", "starting_structure": "a calculated one, made by putting other elements into a structure from the Materials Project or the Crystallography Open Database and relaxing it with the learned potential PET-OMat"}, "values": {"sites": {"Cs": {"Vzz_1e21_V_per_m2": -2.91, "asymmetry": 0.01, "isotope": "133Cs", "quadrupole_coupling_size_MHz": 0.241, "highest_NQR_line_MHz": 0.052}, "Li": {"Vzz_1e21_V_per_m2": 0.147, "asymmetry": 0.3, "isotope": "7Li", "quadrupole_coupling_size_MHz": 0.143, "highest_NQR_line_MHz": 0.072}, "Ga": {"Vzz_1e21_V_per_m2": -0.64, "asymmetry": 0.33, "Vzz_axis": "along a", "isotope": "69Ga", "quadrupole_coupling_size_MHz": 2.65, "highest_NQR_line_MHz": 1.35}, "P": {"Vzz_1e21_V_per_m2": -4.71, "asymmetry": 0.33}}}, "ground_state": {"method": "r²SCAN+rVV10", "program": "dft", "energy_above_hull_meV_per_atom": 0, "magnetic_order": "none"}, "notes_on_the_results": {"notes": ["By Löwdin's projections, Ga's p orbital along the axis of Vzz holds 0.68 electrons, and the two across it 0.61 each on average. These counts move charge from anions to cations, so they compare only between sites with like neighbours, and to about 0.03 electron. In our tests an imbalance of under 0.2 electron followed the gradient poorly."]}, "run_times": {"this_property": ["r²SCAN+rVV10 single point with electric field gradients (12 atoms, 120 k-points): 26 s on 4 vCPUs (Intel Xeon).", "r²SCAN+rVV10 single point (12 atoms, 120 k-points): 29 s on 4 vCPUs (Intel Xeon).", "Together these used 3.7 vCPU-minutes."]}}